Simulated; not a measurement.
{"formula": "TaPt14Cu", "space_group": "P4/mmm", "property": "relaxed structure and formation energy", "method": {"name": "r²SCAN", "program": "our DFT code", "known_error": "On alloys and other crystals with few anions or none in our tests, it missed measured formation enthalpies by 0.05 eV per atom and volumes by 1.5% on average. Its competing phases and elements may have used any of our builds. Put on one zero, their energies agreed within 0.13 meV per atom in nine of ten, but about one magnetic run in fifty ended in another state."}, "notes": ["A learned potential took the relaxation's first steps, and DFT finished it. No distortion of lower symmetry was looked for, except any that an order of spins or orbitals brings, so the crystal may be unstable against one.", "The values with spin–orbit coupling rest on a further run, with no atom moved. All the others leave it out. In our tests on six compounds, our DFT code and VASP differed by 0.01 eV per atom on average in the coupling's effect on the formation energy.", "The hull is built from a list of measured and predicted phases of these elements, in the same method. Most of those were relaxed by a learned potential and then loosely by DFT, which in a few left the potential's cell as it was.", "In our tests the cohesive energies of 22 transition metals missed by 0.4 eV per atom on average, and a compound carries its elements' errors in proportion.", "The states at the Fermi level are averaged over about 0.1 eV.", "A label such as Pt1 counts that element's sites, in the structure's order.", "The formation energy is relative to bcc Ta, fcc Pt and fcc Cu.", "Our list of phases has no other structure of this formula, so none was compared."], "values": {"formation_energy_eV_per_atom": -0.249, "energy_above_hull_meV_per_atom": 41, "cohesive_energy_eV_per_atom": 5.96, "band_gap_eV": 0.0, "states_at_fermi_level_per_eV_per_atom": 1.13, "unenhanced_sommerfeld_coefficient_mJ_per_K2_per_mol_of_atoms": 2.66, "density_g_per_cm3": 20.35, "volume_Å3_per_atom": 15.18, "magnetic_order": "none", "formation_energy_with_spin_orbit_eV_per_atom": -0.238, "band_gap_with_spin_orbit_eV": 0.0, "states_at_fermi_level_with_spin_orbit_per_eV_per_atom": 1.03, "dimensions_of_bonding": 3, "is_polar": false, "nearest_neighbours_Å": {"Pt–Cu": 2.74, "Pt–Pt": 2.74, "Ta–Pt": 2.74}, "neighbours": {"Ta": "12 Pt (8 at 2.74 and 4 at 2.78 Å) [cuboctahedron]", "Pt1, Pt2 and Pt3": "12 Pt at 2.78 to 2.82 Å [cuboctahedron]", "Pt4": "8 Pt at 2.74 Å, 2 Ta at 2.78 Å and 2 Cu at 2.78 Å [cuboctahedron]", "Pt5": "1 Cu at 2.74 Å, 10 Pt (2 at 2.74, 4 at 2.78 and 4 at 2.82 Å) and 1 Ta at 2.74 Å [cuboctahedron]", "Cu": "12 Pt (8 at 2.74 and 4 at 2.78 Å) [cuboctahedron]"}, "shortest_distances_of_other_pairs_Å": {"Ta–Cu": 3.93}, "lowest_mixture_of_other_formulas": [{"formula": "TaPt8", "space_group": "I4/mmm", "share_of_atoms": 0.562, "formation_energy_eV_per_atom": -0.445, "structure_is_by_analogy": true}, {"formula": "Pt7Cu", "space_group": "Fm-3m", "share_of_atoms": 0.375, "formation_energy_eV_per_atom": -0.082, "structure_is_from": "the Materials Project"}, {"formula": "Pt3Cu", "space_group": "Cmmm", "share_of_atoms": 0.062, "formation_energy_eV_per_atom": -0.141, "structure_is_from": "Alexandria"}], "energy_above_that_mixture_meV_per_atom": 41}, "structure": {"cell": {"a": 5.551, "c": 7.879}, "sites": [["Ta", "1a", 0, 0, 0], ["Pt", "1b", 0, 0, 0.5], ["Pt", "1d", 0.5, 0.5, 0.5], ["Pt", "2e", 0, 0.5, 0.5], ["Pt", "2f", 0, 0.5, 0], ["Pt", "8r", 0.25, 0.25, 0.2426], ["Cu", "1c", 0.5, 0.5, 0]], "relaxed_in": "r²SCAN", "before_relaxation": {"source": "a calculated one from the Alexandria database", "space_group": "P4/mmm", "cell": {"a": 5.639, "c": 7.841}, "sites": [["Ta", "1a", 0, 0, 0], ["Pt", "1b", 0, 0, 0.5], ["Pt", "1d", 0.5, 0.5, 0.5], ["Pt", "2e", 0, 0.5, 0.5], ["Pt", "2f", 0, 0.5, 0], ["Pt", "8r", 0.2498, 0.2498, 0.2431], ["Cu", "1c", 0.5, 0.5, 0]]}}, "notes_on_the_results": {"notes": ["No lower state came from starting with parallel or opposed spins."]}, "run_times": {"relaxation_and_ground_state": ["The learned potential PET-MAD, first guess at the structure, which DFT may not use (16 atoms): 12 s on 4 vCPUs (AMD EPYC).", "Our DFT code, r²SCAN single point, 21 runs (16 atoms): from 22 s (150 k-points, light settings) to 67 s (150 k-points, spin-polarised, light settings) on 4 vCPUs (Intel Xeon), summing to 15 min.", "Our DFT code, r²SCAN single point, 3 runs (16 atoms): from 8 s (864 k-points) to 17 s (150 k-points, spin-polarised, light settings) on 16 vCPUs, summing to 34 s.", "Our DFT code, r²SCAN relaxation, 2 runs (16 atoms): 7 s (150 k-points, 5 steps) and 40 s (864 k-points, 4 steps) on 16 vCPUs.", "Our DFT code, r²SCAN single point with band energies (16 atoms, 245 k-points, bands at 100 k-points): 18 s on 16 vCPUs (Intel Xeon).", "Our DFT code, r²SCAN single point with density of states (16 atoms, 72 k-points, 576-point k-mesh for the density of states): 18 s on 16 vCPUs (Intel Xeon).", "Our DFT code, r²SCAN+SOC single point with density of states (16 atoms, 72 k-points, 576-point k-mesh for the density of states): 54 s on 16 vCPUs (Intel Xeon).", "Together these used 1.8 vCPU-hours."]}}